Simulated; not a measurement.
{"formula": "Ag2Ga3", "space_group": "P-3m1", "property": "electric field gradients and quadrupole couplings", "method": {"name": "r²SCAN", "program": "dft", "known_error": "In our tests on 74 crystals, 83 quadrupole couplings of various elements lay typically 10% from the measured ones, and within 25% four times in five, though small ones can be far off."}, "notes": ["The gradients are for atoms at rest. Vzz is the tensor's principal value of largest size. A coupling is the size of eQVzz/h, for the isotope's tabulated quadrupole moment Q (Stone, IAEA, INDC(NDS)-0833, 2021). A site's number counts its element's sites in the structure's order."], "caution": "Some of these results are doubtful; see the notes after them.", "structure": {"cell": {"a": 4.391, "c": 5.608}, "sites": [["Ag", "2d", "1/3", "2/3", 0.1667], ["Ga", "1a", 0, 0, 0], ["Ga", "2d", "1/3", "2/3", 0.6384]], "relaxed_in": "r²SCAN", "starting_structure": "a guess, made by putting other elements into a known structure and scaling its cell"}, "values": {"sites": {"Ag": {"Vzz_1e21_V_per_m2": 1.33, "asymmetry": 0.0}, "Ga1": {"Vzz_1e21_V_per_m2": 6.68, "asymmetry": 0.0, "Vzz_axis": "along c", "isotope": "69Ga", "quadrupole_coupling_size_MHz": 27.6, "highest_NQR_line_MHz": 13.8}, "Ga2": {"Vzz_1e21_V_per_m2": -1.75, "asymmetry": 0.0, "Vzz_axis": "along c (towards a neighbouring Ag)", "isotope": "69Ga", "quadrupole_coupling_size_MHz": 7.24, "highest_NQR_line_MHz": 3.62}}}, "ground_state": {"method": "r²SCAN", "program": "dft", "energy_above_hull_meV_per_atom": 130, "magnetic_order": "none"}, "notes_on_the_results": {"notes": ["By Löwdin's projections, Ga1's p orbital along the axis of Vzz holds 0.61 electrons, and the two across it 0.82 each on average; Ga2's p orbital along the axis of Vzz holds 0.74 electrons, and the two across it 0.66 each on average. These counts move charge from anions to cations, so they compare only between sites with like neighbours, and to about 0.03 electron. In our tests such counts followed large changes of a gradient, but not always those of about 10%.", "At Ag, a coarser mesh of k-points may change the gradient by up to a quarter, or by 0.04 × 10²¹ V/m² where it is small."]}, "run_times": {"this_property": ["r²SCAN single point with electric field gradients (5 atoms, 4,500 k-points): 10 s on 16 vCPUs (AMD EPYC).", "r²SCAN single point with electric field gradients (5 atoms, 2,304 k-points): 22 s on 4 vCPUs (AMD EPYC).", "r²SCAN single point (5 atoms, 972 k-points): 19 s on 4 vCPUs (AMD EPYC).", "Together these used 5.4 vCPU-minutes."]}}